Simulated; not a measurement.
{"formula": "Sr3LaCo2Ta2O12", "space_group": "Pm", "property": "magnetic ground state among collinear orders", "method": {"name": "r²SCAN+U (U = 2.3 eV on Co)", "program": "dft", "known_error": "On oxides and halides with a U in our tests, it told rightly whether a magnet has a net moment or is an antiferromagnet in 158 of 184, missed measured ordered moments by 0.3 μB on average, and gave an order to 10 of 11 that really have none. Its competing phases and elements may have used any of our builds. Put on one zero, their energies agreed within 0.13 meV per atom in nine of ten, but about one magnetic run in fifty ended in another state."}, "notes": ["The moments are spins alone, and a site's is that within a sphere whose radius is about 0.4 of its atom's shortest bond.", "A label such as Co2 counts that element's sites, in the structure's order.", "The values with spin–orbit coupling rest on a further run, with no atom moved and the spins started along c. All the others leave it out.", "In our tests on oxides, the gap in r²SCAN with a U missed measured ones by 0.5 eV on average, and was about as often too wide as too narrow.", "With a U, an order of the d orbitals can distort a crystal far more than it really does."], "caution": "Some of these results are doubtful; see the notes after them.", "structure": {"cell": {"a": 5.701, "b": 5.632, "c": 15.727, "beta": 90.03}, "sites": [["Sr", "1a", 0, 0, 0], ["Sr", "1a", 0.0059, 0, 0.2508], ["Sr", "1a", 0.0149, 0, 0.7525], ["Sr", "1b", 0.4965, 0.5, 0.7513], ["Sr", "1b", 0.4988, 0.5, 0.2498], ["Sr", "1b", 0.5139, 0.5, 0.501], ["La", "1a", 0.0093, 0, 0.5018], ["La", "1b", 0.5081, 0.5, 0.9999], ["Co", "1a", 0.5013, 0, 0.1308], ["Co", "1a", 0.5059, 0, 0.3748], ["Co", "1a", 0.5086, 0, 0.6222], ["Co", "1b", 0.0033, 0.5, 0.8767], ["Ta", "1a", 0.5043, 0, 0.8751], ["Ta", "1b", 0.006, 0.5, 0.124], ["Ta", "1b", 0.0066, 0.5, 0.6297], ["Ta", "1b", 0.0101, 0.5, 0.3744], ["O", "1a", 0.431, 0, 0.4905], ["O", "1a", 0.4422, 0, 0.0071], ["O", "1a", 0.5596, 0, 0.2496], ["O", "1a", 0.5755, 0, 0.7555], ["O", "1b", 0.0739, 0.5, 0.4979], ["O", "1b", 0.081, 0.5, 0.0051], ["O", "1b", 0.935, 0.5, 0.7474], ["O", "1b", 0.9359, 0.5, 0.2509], ["O", "2c", 0.2442, 0.2549, 0.1442], ["O", "2c", 0.2476, 0.2548, 0.357], ["O", "2c", 0.2489, 0.2541, 0.6378], ["O", "2c", 0.2625, 0.2453, 0.8636], ["O", "2c", 0.7392, 0.2506, 0.9004], ["O", "2c", 0.7526, 0.2601, 0.1085], ["O", "2c", 0.7697, 0.2492, 0.3927], ["O", "2c", 0.7734, 0.2509, 0.6009]], "relaxed_in": "r²SCAN+U (U = 2.3 eV on Co)", "starting_structure": "a calculated one from the Materials Project"}, "values": {"magnetic_order": "antiferromagnetic", "kind_of_order_is_decided_in_this_method": false, "net_moment_μB_per_formula_unit": 0.0, "site_moments_μB": {"Co2": [2.92, -2.92], "Co3": [2.58, -2.58], "Co1": [2.97, -2.97], "Co4": [2.61, -2.61], "O3": [0.1, -0.1], "O1": [0.23, -0.23], "O2": [0.15, -0.15], "O7": [0.03, -0.03], "O12": [0.03, -0.03], "O13": [0.03, -0.03], "O9": [0.07, -0.07], "O14": [0.07, -0.07], "O10": [0.07, -0.07], "O15": [0.07, -0.07], "O11": [0.03, -0.03]}, "with_spin_orbit": {"sizes_of_spin_moments_μB": {"Co": {"from": 2.58, "to": 2.97}, "O": {"from": 0.0, "to": 0.23}}}, "without_it_on_the_same_k_points": {"sizes_of_spin_moments_μB": {"Co": {"from": 2.58, "to": 2.97}, "O": {"from": 0.0, "to": 0.23}}}, "list_of_orders": [{"order": "spins opposed in none of the Co1–Co2 pairs at 3.84 Å, all of the Co2–Co3 pairs at 3.89 Å, all of the Co3–Co4 pairs at 5.65 Å and half of the Co1–Co4 pairs at 5.66 Å", "energy_meV_per_magnetic_atom": -18.9}, {"order": "spins opposed in none of the Co1–Co2 pairs at 3.84 Å, all of the Co2–Co3 pairs at 3.89 Å, none of the Co3–Co4 pairs at 5.65 Å and all of the Co1–Co4 pairs at 5.66 Å", "energy_meV_per_magnetic_atom": -16.6}, {"order": "spins opposed in none of the Co1–Co2 pairs at 3.84 Å, all of the Co2–Co3 pairs at 3.89 Å, all of the Co3–Co4 pairs at 5.65 Å and none of the Co1–Co4 pairs at 5.66 Å", "energy_meV_per_magnetic_atom": -16.1}, {"order": "spins opposed in all of the Co1–Co2 pairs at 3.84 Å, all of the Co2–Co3 pairs at 3.89 Å, all of the Co3–Co4 pairs at 5.65 Å and all of the Co1–Co4 pairs at 5.66 Å", "energy_meV_per_magnetic_atom": -2.0}, {"order": "parallel spins", "energy_meV_per_magnetic_atom": 0}, {"order": "the ground state's order (spins opposed in all of the Co1–Co2 pairs at 3.84 Å, all of the Co2–Co3 pairs at 3.89 Å, none of the Co3–Co4 pairs at 5.65 Å and all of the Co1–Co4 pairs at 5.66 Å)", "energy_meV_per_magnetic_atom": 0.8}]}, "ground_state": {"method": "r²SCAN+U", "program": "dft", "energy_above_hull_meV_per_atom": 0}, "notes_on_the_results": {"notes": ["By their coarse meshes of k-points, the list's energies can be several meV off.", "The crystal's relaxation began in space group Pmm2 with 40 atoms in the primitive cell, and didn't keep that symmetry.", "Spins are opposed in all of the Co1–Co2 pairs at 3.84 Å and in all of the Co2–Co3 pairs at 3.89 Å. The pairs that O bridges at over 140° are Co–O–Co at 3.84 Å (161°) and 3.89 Å (155°), all opposed.", "This is the lowest state found from 50 collinear starts. The list's distances and energies, per Co, are from rougher runs with fewer k-points, on one structure close to the final one. With the two compared states relaxed and with the full k-points, this state lies 85 meV per Co below parallel spins. The order that is lowest in the list ends 77 meV per Co above this one. The list leaves out further states, from −0.7 up. In the list, the states at −16.6, −16.1, −2.0, 0 and +0.8 are metals.", "The electrons with a U may settle in several states, and this is the lowest that a search found in this cell. The orbitals with a U have less symmetry than the starting structure, and the atoms were free to follow. A run that starts from free atoms' orbitals, with high parallel spins, ends instead in another insulating state. That lies 27 meV per atom above the lowest state that a search of the orbitals finds, with both on a starting guess that a learned potential had relaxed and DFT hadn't."]}}